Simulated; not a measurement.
{"formula": "Ca2(SO4)2·H2O", "space_group": "C2", "property": "refractive index and optical absorption", "method": {"name": "r²SCAN by independent particles, moved to HSE06's gap, without excitons, local fields, phonons or spin–orbit coupling", "program": "dft", "known_error": "In our tests on 54 crystals with direct gaps over 1.2 eV, it missed the refractive index measured below the gap by 3% on average, while Abbe numbers were about a quarter too high, and absorption near the edge was often only half the measured."}, "notes": ["The onsets share the error of HSE06's gap. In our tests on 19 crystals other than halides to which it gave over 6 eV, HSE06 missed the measured gap, mostly an edge of absorption, by 0.65 eV on average, and was usually too narrow.", "The remaining notes are on the crystal's structure and ground state.", "The gap in r²SCAN is typically 20 to 30% too narrow, by our tests."], "structure": {"cell": {"a": 17.467, "b": 6.92, "c": 12.016, "beta": 133.63}, "sites": [["Ca", "2a", 0, 0, 0], ["Ca", "2b", 0, 0.5063, 0.5], ["Ca", "4c", 0.1622, 0.1624, 0.8789], ["Ca", "4c", 0.1645, 0.7088, 0.4004], ["H", "4c", 0.0283, 0.4259, 0.9716], ["H", "4c", 0.2363, 0.8764, 0.7885], ["H", "4c", 0.1752, 0.0159, 0.6497], ["S", "4c", 0.0795, 0.6703, 0.8544], ["S", "4c", 0.0862, 0.1907, 0.3626], ["S", "4c", 0.2473, 0.5053, 0.748], ["O", "2a", 0, 0.342, 0], ["O", "4c", 0.0113, 0.6754, 0.6851], ["O", "4c", 0.0089, 0.7161, 0.8788], ["O", "4c", 0.0127, 0.11, 0.2056], ["O", "4c", 0.0218, 0.2451, 0.3952], ["O", "4c", 0.1279, 0.4794, 0.9197], ["O", "4c", 0.1476, 0.3553, 0.3801], ["O", "4c", 0.1653, 0.8145, 0.9303], ["O", "4c", 0.1658, 0.0404, 0.4747], ["O", "4c", 0.1925, 0.9911, 0.7441], ["O", "4c", 0.1704, 0.3893, 0.7341], ["O", "4c", 0.1791, 0.8809, 0.2421], ["O", "4c", 0.1875, 0.127, 0.1122], ["O", "4c", 0.1836, 0.6282, 0.6085]], "relaxed_in": "r²SCAN", "starting_structure": "a measured one from the Crystallography Open Database"}, "values": {"refractive_index_at_long_wavelengths": 1.6, "electronic_permittivity": 2.55, "refractive_index_at_589_nm": 1.61, "refractive_index_at_589_nm_by_polarisation": {"along b": 1.6, "at 4° from c": 1.6, "nearly perpendicular to the bc plane": 1.62}, "birefringence_at_long_wavelengths": 0.021, "birefringence_at_589_nm": 0.022, "abbe_number": 81, "onset_of_direct_absorption_at_1_per_μm_eV": 8.57, "onset_above_band_gap_eV": 0.7, "onset_of_direct_absorption_at_10_per_μm_eV": 9.11, "direct_absorption_at_589_nm_per_μm": 0, "efficiency_of_an_ideal_solar_cell_0.5_μm_thick_by_direct_absorption_percent": 0.0}, "measured": ["Measured: refractive index 1.55 (bassanite, at 589 nm, in the basal plane).", "Measured: refractive index 1.55 (bassanite, at 589 nm, middle principal value).", "Measured: refractive index 1.55 (bassanite, at 589 nm, least principal value)."], "ground_state": {"method": "r²SCAN", "program": "dft", "energy_above_hull_meV_per_atom": 9, "magnetic_order": "none"}, "notes_on_the_results": {"notes": ["Every transition is moved up by 1.19 eV, which makes the least direct gap 7.86 eV, as in HSE06. That is also its band gap.", "The transition across r²SCAN's least direct gap, at Γ, is weak: its Kane energy 2|p|²/m is 0.02 eV, as a mean over polarisations. The first transition at that point whose mean Kane energy is 1 eV or more lies 1.66 eV higher.", "Direct absorption that is under 1 per μm, but can still matter in a thick piece, begins at the least direct gap of 7.86 eV.", "Some polarisation reaches 1 per μm at 8.44 eV, and at 8.70 eV all of them do, a spread of 0.26 eV. The first polarisation lies at 55° from a and the last at 13° from c, 88° apart.", "Up to 15 eV, the mean ε₂, smoothed by 0.1 eV, has peaks of 2.9 at 10.0 eV and 4.3 at 12.1 eV."]}, "run_times": {"this_property": ["HSE06 single point with band energies (45 atoms, 16 k-points, bands at 4 k-points): 35 s on 16 vCPUs (AMD EPYC).", "r²SCAN single point with independent-particle optics (45 atoms, 36 k-points, 297 bands, k·p interpolation between the k-points): 91 s on 16 vCPUs (AMD EPYC).", "r²SCAN single point with independent-particle optics (45 atoms, 36 k-points, 1 k-point for the optics, 121 empty bands): 45 s on 16 vCPUs (Intel Xeon).", "Together these used 46 vCPU-minutes."]}}